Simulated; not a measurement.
{"formula": "Ca2GeO4", "space_group": "Pnma", "property": "point defect", "of": {"defect": "Ca vacancy", "site": ["Ca", "4a", 0, 0, 0]}, "method": {"name": "HSE06 supercell at one k-point, with the atoms relaxed from where r²SCAN left them after a search in PBEsol, and corrected for its size, with r²SCAN's changes of energy in a larger supercell of 280 atoms", "program": "VASP 6.6.1, with our DFT code for the band gap and the permittivities, and pydefect 0.10.1 for the correction", "known_error": "This sort of defect wasn't checked systematically, but donors' levels deeper than 0.1 eV were 0.3 eV from measured ones on average, and anion vacancies' 0.5 eV; it binds localised holes less deeply than our study in r²SCAN, by up to 2 eV in the widest gaps; those tests had no larger supercell and no relaxation in the hybrid."}, "notes": ["At a charge of 0 or above, the vacancy's holes can bond the anions around it in many ways. So further starting structures brought those anions together, or moved one towards the empty site. The most promising new structures, if any, were also relaxed in r²SCAN, and count where it finds them clearly lower. A still lower one isn't ruled out.", "Each charge's spin was chosen at a k-point that splits degenerate levels, and in PBEsol unless another came close there, so a higher one may be the true one. Only the nearest neighbours are listed, so longer bonds may be left out. An element's sites are numbered in the order in which the structure lists them.", "The remaining notes are on the crystal's structure and ground state.", "The gap in r²SCAN is typically 20 to 30% too narrow, by our tests."], "caution": "Some of these results are doubtful; see the notes after them.", "structure": {"cell": {"a": 11.388, "b": 6.778, "c": 5.238}, "sites": [["Ca", "4a", 0, 0, 0], ["Ca", "4c", 0.2204, 0.25, 0.4922], ["Ge", "4c", 0.4039, 0.25, 0.9303], ["O", "4c", 0.0461, 0.25, 0.7124], ["O", "4c", 0.4072, 0.25, 0.2634], ["O", "8d", 0.1637, 0.5438, 0.2837]], "relaxed_in": "r²SCAN", "starting_structure": "a measured one from the Crystallography Open Database"}, "values": {"host_band_gap_eV": 5.49, "stable_charges": [2, 1, -1, -2], "further_charges_may_be_stable": true, "transition_levels": [{"charges": "+2/+1", "above_valence_band_eV": 0.74, "below_conduction_band_eV": 4.75}, {"charges": "+1/-1", "above_valence_band_eV": 1.47, "below_conduction_band_eV": 4.02}, {"charges": "-1/-2", "above_valence_band_eV": 1.61, "below_conduction_band_eV": 3.88}]}, "ground_state": {"method": "r²SCAN", "program": "our DFT code", "energy_above_hull_meV_per_atom": 0, "magnetic_order": "none"}, "notes_on_the_results": {"notes": ["Charges from +2 to −2 were calculated, in a supercell of 112 atoms whose images lie 12.5 Å apart. There, at one mean-value k-point, away from Γ, VASP relaxed 92 defect structures with PBEsol, and then, with r²SCAN, the best at each charge that the defect held. A relaxation stops, often at its first step in the second functional, once it is predicted to gain under 4 meV more in the first or 8 meV in the second, and that gain is counted. One that runs out of steps may have up to 50 meV left. The size correction (after Kumagai and Oba) uses a static permittivity of 7.6 to 8.1 by axis. Each of two sites of Ca had its own search through the charges. The numbers here are for the site Ca1, on which the defect costs least in r²SCAN, to within 0.1 eV, in mid-gap.", "VASP then relaxed the perfect cell and six of the defect's structures in HSE06, on the same lattice. The perfect cell's atoms moved by up to 0.01 Å, which gained 0.04 eV, and the defect's structures were given the same moves beforehand. The valence-band top is the perfect cell's highest level, moved by r²SCAN's step from its k-point to the true top. The gap of 5.49 eV is HSE06's by our DFT code on r²SCAN's structure, plus the 0.03 eV by which relaxing widened it at the cell's k-point.", "With r²SCAN, VASP also relaxed the states that are stable or nearly so in a larger supercell, of 280 atoms whose images lie 16.9 Å apart, and corrected them likewise. That changed their energies by −0.06 eV at +2, −0.02 eV at +1, 0.00 eV at 0, 0.00 eV at −1 and −0.03 eV at −2. HSE06 wasn't run in that cell, and its energies at those charges are given the same changes.", "As the Fermi level rises through the gap, the defect's charge goes from +2 to +1, then −1, then −2. (+2/+1) lies 0.74 eV above the valence-band top and 4.75 eV below the conduction-band bottom. (+1/−1) lies 1.47 eV above the valence-band top and 4.02 eV below the conduction-band bottom. It takes more than one electron at once (negative U), and there the charge 0 lies 0.21 eV higher. (−1/−2) lies 1.61 eV above the valence-band top and 3.88 eV below the conduction-band bottom.", "Counting from the valence-band top, the study from r²SCAN's energies, in HSE06's gap of 5.46 eV on r²SCAN's structure, has (+2/+1) at 0.65 eV; (+1/−1) unsettled at 0.93 eV; (−1/−2) at 2.40 eV. That study's energy at a charge of −1 isn't plain r²SCAN's, whose self-interaction tends to spread a carrier. The trapped hole's energy is taken from its orbital, as calculated in the same structure without that carrier.", "At a charge of −2, its 6 nearest O (at first 2.32 to 2.40 Å away) move by 0.1 to 0.3 Å outwards. At a charge of −1, with one unpaired electron and 85% of the atoms' spin on one O, its 6 nearest O (at first 2.32 to 2.40 Å away) move by 0.1 to 0.3 Å outwards. At a charge of +1, with one unpaired electron and 71% of the atoms' spin on one O, one O atom nearby moves 2.5 Å, into the empty site, and then has 1 O at 1.35 Å. At a charge of +2, one O atom nearby moves 2.6 Å, into the empty site, and then has 2 O at 1.39 to 1.48 Å.", "At a charge of −1 the run of a structure that isn't among the stable ones in r²SCAN didn't finish soundly, and is left out.", "The defect's own relaxation in HSE06 gained 0.13 eV at +2, 0.07 eV at +1, 0.30 eV at 0, 0.02 eV at −1 and 0.01 eV at −2. With self-interaction taken out, the study in r²SCAN traps a hole 2.40 eV from the valence-band top, at a charge of −1. Methods can differ by half an eV or more on such a carrier, even on one structure.", "The following capture's numbers are only for information, and aren't settled, since one of its two states isn't counted as stable. At a charge of +1 the defect can capture an electron from the conduction-band bottom, which frees 3.81 eV. Its luminescence isn't settled, since with the atoms held the charge of 0 didn't stay on the defect, so these numbers are only for information. The atoms then rearrange, by 15.7 amu^½ Å in mass-weighted distance, and give 3.99 eV to phonons, which is more than that, so it gives off no light. Of that relaxation, 0.25 eV is the correction for the cell's size, mostly for the ions' polarisation beyond it. The motion and its forces are only those within the cell. An atom moves by 1.5 Å or more, so that distance is too long if a like site lies nearer. By the forces that set off that motion, the phonons' mean energy is 5 meV, and so the Huang–Rhys factor is 811. The two states' parabolas cross 0.00 eV up, which is the classical barrier to capture without light. Any error in HSE06's gap passes into these energies. This capture is at the level (+1/0), 1.68 eV above the valence-band top and 3.81 eV below the conduction-band bottom. That isn't among the levels above, since the state at a charge of 0 misses being stable by 0.21 eV where it comes nearest. In that state, with two unpaired electrons and 82% of the atoms' spin on two O, its 6 nearest O (at first 2.32 to 2.40 Å away) move about 0.15 Å outwards.", "The levels on the other site are only for information, and are from r²SCAN's energies in the first supercell, counted from HSE06's valence-band top. On Ca2 it costs 1.19 eV more in mid-gap, and has (+3/+2) at 0.78 eV; (+2/−1) unsettled at 1.05 eV; (−1/−2) at 2.42 eV. Another site is within 0.1 eV of the cheapest somewhere in the gap, and its deepest level may differ from the reported site's by over 0.25 eV, so the real crystal may have both sites' levels. So a lower state on another site may have been missed.", "In the study in r²SCAN, the last hole at a charge of +2 is bound hardly more deeply, if at all, than one that traps itself in the perfect crystal, which gains 0.78 eV with its self-interaction avoided. So it may belong or pass to the host, and that charge may not be stable. HSE06 often makes so wide a gap too narrow, by a few tenths of an eV or, in the widest, by over 2 eV, so levels may lie further from one edge or both than is given, and one just inside the true gap may be missed.", "The remaining notes are on the crystal's structure and ground state.", "Learned potentials relaxed some other structures of this formula and put them higher, and DFT didn't calculate them, so one may still be lower."]}, "run_times": {"this_property": ["Our DFT code, r²SCAN single point (28 atoms, 24 k-points): 15 s on 4 vCPUs (AMD EPYC).", "Our DFT code, HSE06 single point with band energies (28 atoms, 18 k-points, bands at 6 k-points): 3.6 min on 16 vCPUs (AMD EPYC).", "Our DFT code, r²SCAN single point with band energies (28 atoms, 64 k-points, bands at 4 k-points): 23 s on 16 vCPUs (AMD EPYC).", "Our DFT code, r²SCAN DFPT Γ-point phonons, permittivity and Born charges with their ground state (28 atoms, 24 k-points, further k-points of its own for the field's response): 71 s on 16 vCPUs (AMD EPYC).", "pydefect, finite-size charge corrections, 108 runs: 2 to 5 s each on 4 vCPUs, summing to 4.6 min.", "Its runs, timed or not, include those on the perfect crystal, and the semilocal search for the defect's structures."]}}